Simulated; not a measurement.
{"formula": "BaBe2N2", "space_group": "I4/mcm", "property": "relaxed structure and formation energy", "method": {"name": "r²SCAN", "program": "dft", "known_error": "On compounds other than oxides and halides in our tests, it missed measured formation enthalpies by 0.06 eV per atom and volumes by 1.6% on average. Its competing phases and elements may have used any of our builds. Put on one zero, their energies agreed within 0.13 meV per atom in nine of ten, but about one magnetic run in fifty ended in another state."}, "notes": ["A learned potential took the relaxation's first steps, and DFT finished it. No distortion of lower symmetry was looked for, except any that an order of spins or orbitals brings, so the crystal may be unstable against one.", "The hull is built from a list of measured and predicted phases of these elements, in the same method. Most of those were relaxed by a learned potential and then loosely by DFT, which in a few left the potential's cell as it was.", "The formation energy is relative to bcc Ba, hcp Be and N₂ molecules.", "Our list of phases has no other structure of this formula, so none was compared.", "The gap in r²SCAN is typically 20 to 30% too narrow, by our tests."], "structure": {"cell": {"a": 5.645, "c": 8.434}, "sites": [["Ba", "4a", 0, 0, 0.25], ["Be", "8h", 0.1283, 0.6283, 0], ["N", "8h", 0.3337, 0.8337, 0]], "relaxed_in": "r²SCAN", "before_relaxation": {"source": "a calculated one from the Materials Project", "space_group": "I4/mcm", "cell": {"a": 5.663, "c": 8.481}, "sites": [["Ba", "4a", 0, 0, 0.25], ["Be", "8h", 0.1286, 0.6286, 0], ["N", "8h", 0.3339, 0.8339, 0]]}}, "values": {"formation_energy_eV_per_atom": -1.147, "energy_above_hull_meV_per_atom": 0, "cohesive_energy_eV_per_atom": 4.99, "band_gap_eV": 1.59, "gap_is_direct": false, "least_direct_gap_eV": 1.64, "density_g_per_cm3": 4.53, "volume_Å3_per_atom": 13.44, "magnetic_order": "none", "dimensions_of_bonding": 3, "is_polar": false, "nearest_neighbours_Å": {"Be–N": 1.64, "Ba–N": 2.98}, "neighbours": {"Ba": "8 N at 2.98 Å", "Be": "3 N (1 at 1.64 and 2 at 1.68 Å) [BeN₃ trigonal plane]", "N": "3 Be (1 at 1.64 and 2 at 1.68 Å) and 4 Ba at 2.98 Å"}, "shortest_distances_of_other_pairs_Å": {"Be–Be": 2.05, "Ba–Be": 3.06, "Ba–Ba": 3.99}, "lowest_mixture_of_other_formulas": [{"formula": "Be3N2", "space_group": "Ia-3", "share_of_atoms": 0.5, "formation_energy_eV_per_atom": -1.219, "structure_is_from": "the Materials Project"}, {"formula": "Ba2BeN2", "space_group": "I4/mmm", "share_of_atoms": 0.5, "formation_energy_eV_per_atom": -0.858, "structure_is_by_analogy": true}], "energy_above_that_mixture_meV_per_atom": -109}, "notes_on_the_results": {"notes": ["Through its 8 N, Ba shares faces with 2 Ba, edges with 4 Ba and 8 Be, and corners with 8 Ba and 8 Be. Through its 3 N, Be shares edges with 4 Ba and 1 Be, and corners with 4 Ba and 4 Be (Be–N–Be 142°).", "The relaxed crystal is itself among the listed phases, one from the Materials Project, and the Materials Project or the COD lists a sample in its space group.", "No moments survive from a start with parallel spins.", "The band gap is indirect, from a point near k = (0.08, 0.08, 0.94) to a point near k = (0, 0, 0.59). At their nearest, the two edges' k-points lie 0.29 Å⁻¹ apart. The least direct gap lies at a point near k = (0, 0, 0.59). Here k is in the reciprocal axes of the conventional cell."]}, "run_times": {"relaxation_and_ground_state": ["r²SCAN single point, 2 runs (10 atoms): 4 s (75 k-points, spin-polarised) and 12 s (7×7×7 k-mesh) on 4 vCPUs.", "r²SCAN relaxation (10 atoms, 75 k-points, 5 steps): 4 s on 4 vCPUs (Intel Xeon 6975P-C).", "r²SCAN single point with band energies, 2 runs (10 atoms, 75 k-points): 4 s (bands at 31 k-points) and 9 s (bands at 63 k-points) on 4 vCPUs.", "Together these used 2.2 vCPU-minutes."]}}